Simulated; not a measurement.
{"material": "amorphous Si₅₇Al₃₆Ca₇ oxide", "family": "silicate glasses and oxynitrides", "design": {"base": "Si", "second": "Ca", "second_percent": 7, "third": "Al", "third_percent": 36, "fourth": null, "fourth_percent": 0, "nitrogen": 0}, "nominal_atomic_percent": {"Al": 13.09, "Ca": 2.55, "O": 63.64, "Si": 20.73}, "method": "The learned potential PET-MAD-S 1.6 cooled 6 melts of about 101 atoms (starting temperature 4000 to 4300 K) at 89 to 94 K/ps, with its pressure corrected to DFT's, to 45% of their starting temperature, and then to 300 K in a few ps. r²SCAN+rVV10 then relaxed each glass's atoms and volume at 0 K. Springs kept the hot anions from pairing. So fast a quench leaves more disorder than a real glass has, and the composition may really crystallise or unmix. VASP then calculated the cells in r²SCAN+rVV10 at one k-point, without spin. A cell counts as relaxed if no force is over 0.15 eV/Å. A learned potential proposes how the ions follow a strain or a field, and directions in which it slides are pinned. That can leave one cell's modulus a fifth too high. The moduli are Voigt's averages, an upper bound. Neighbours are counted within 1.32 times the cation's usual distance to its three nearest anions, and their means are over the cations. The mean bond length averages each kind of bond's median. The formation energy is from the elements' crystals and molecules, whose runs had their own cutoff and k-meshes, with no correction. The electrons' responses are plain r²SCAN's. The spectrum is of independent electrons on a finer mesh, with the empty bands raised by HSE06's shift. Tauc's line is fitted where α is 30,000 to 200,000 per cm, and no gap is given where it ends well below the cells' lowest transitions. The index is at 633 nm, from ε∞ in a finite field, with that spectrum's dispersion.", "check_against_measurements": {"summary": "Against measurements on dense films and bulk glasses of oxides and oxynitrides, this method's mean error, and its root-mean-square error in a change, were: density 1% low and 5% (45 cases); Young's modulus 18% low and 21% (29 cases); index 1% high and 3% (34 cases); dielectric constant κ 3% low and 37% (76 cases); Tauc gap 13% low and 23% (31 cases, and 1 with no value). Over amorphous materials of all sorts, they were 1% high and 2% for 50 bond lengths, and 1% high and 13% for 53 coordination numbers. No formation energy or thermal conductivity was compared.", "properties": {"density": {"bar": "met", "least_change_taken_as_resolved": "12%"}, "Young's modulus": {"bar": "missed, with an error in a change of 21% (23% among films), against a bar of 11% and 64% for predicting no change", "least_change_taken_as_resolved": "26%"}, "refractive index": {"bar": "missed, with an error in a change of 4.1% among films, against a bar of 3.5% and 19% for predicting no change", "least_change_taken_as_resolved": "7%"}, "dielectric constant κ": {"bar": "missed, with an error in a change of 37% (45% among films), against a bar of 15% and 90% for predicting no change", "least_change_taken_as_resolved": "45%"}, "Tauc gap": {"bar": "missed, with an error in a change of 23%, against a bar of 9% and 39% for predicting no change", "least_change_taken_as_resolved": "26%"}, "mean bond length": {"bar": "missed, with an error in a change of 2.7% among films, against a bar of 2% and 22% for predicting no change", "least_change_taken_as_resolved": "4%"}, "mean coordination number": {"bar": "missed, with an error in a change of 13% (15% among films), against a bar of 10% and 69% for predicting no change", "least_change_taken_as_resolved": "17%"}}}, "density_g_per_cm3": {"mean": 2.492, "standard_error": 0.054, "cells": 6}, "youngs_modulus_gpa": {"mean": 81.428, "standard_error": 5.796, "cells": 6}, "refractive_index": {"mean": 1.538, "standard_error": 0.015, "cells": 4}, "static_dielectric_constant": {"mean": 5.605, "standard_error": 0.122, "cells": 4}, "tauc_gap_ev": {"mean": 6.532, "standard_error": 0.135, "cells": 4}, "mean_coordination": {"mean": 4.226, "standard_error": 0.011, "cells": 6}, "mean_bond_length_angstrom": {"mean": 1.757, "standard_error": 0.005, "cells": 6}, "formation_energy_ev_per_atom": {"mean": -3.057, "standard_error": 0.003, "cells": 6}, "reuss_lower_bound_on_youngs_modulus_gpa": 74.389, "neighbours": {"Al": {"O": {"number": 4.188, "median_distance_angstrom": 1.769}}, "Ca": {"O": {"number": 6.267, "median_distance_angstrom": 2.439}}, "O": {"Al": {"number": 0.866, "median_distance_angstrom": 1.769}, "Ca": {"number": 0.243, "median_distance_angstrom": 2.439}, "Si": {"number": 1.305, "median_distance_angstrom": 1.622}}, "Si": {"O": {"number": 4.008, "median_distance_angstrom": 1.622}}}, "spectrum": {"note": "Near and below the gap it includes the defect states that so fast a quench leaves.", "photon_energy_ev": [5.5, 6.0, 6.5, 7.0, 7.5, 8.0, 8.5, 9.0, 9.5], "epsilon_2": [0.0, 0.003, 0.015, 0.064, 0.165, 0.302, 0.485, 0.736, 0.975]}, "notes_on_the_results": {"remarks": ["HSE06's highest filled and lowest empty levels at Γ, which may be a defect's, lie 5.92, 6.00, 5.95, 5.79 eV apart in the cells. It puts the six levels on each side of the gap 1.20 eV further apart, on average, than r²SCAN does.", "Tauc's line is fitted to the cells' mean r²SCAN spectrum of independent electrons, raised by that much, where α is 30,000 to 200,000 cm⁻¹. α first reaches 10,000 cm⁻¹ at 6.90 eV and 100,000 cm⁻¹ at 8.40 eV.", "The cells' own indices are 1.552, 1.571, 1.515, 1.511, and those cells' mean density is 2.500 g/cm³."]}, "run_times": ["melt and quench on the learned potential PET-MAD-S 1.6 (with VASP's single points, to correct its pressure), 4 runs (102 to 104 atoms): 3,661 to 6,396 s each on 4 vCPUs (AMD EPYC, Intel Xeon).", "r²SCAN+rVV10 relaxation in VASP, 6 runs (99 to 104 atoms): 305 to 658 s each on 16 vCPUs (AMD EPYC).", "r²SCAN response to a field in VASP, 4 runs (99 to 104 atoms): 764 to 1,210 s each on 16 vCPUs (AMD EPYC, Intel Xeon).", "r²SCAN+rVV10 force constants in VASP, 4 runs (99 to 104 atoms): 471 to 951 s each on 16 vCPUs (AMD EPYC, Intel Xeon).", "r²SCAN+rVV10 elastic constants in VASP, 6 runs (99 to 104 atoms): 678 to 1,556 s each on 16 vCPUs (AMD EPYC, Intel Xeon).", "HSE06 levels in VASP, 4 runs (99 to 104 atoms): 89 to 193 s each on 16 vCPUs (AMD EPYC, Intel Xeon).", "r²SCAN optical spectrum in VASP, 4 runs (99 to 104 atoms): 362 to 785 s each on 16 vCPUs (AMD EPYC, Intel Xeon).", "melt and quench on the learned potential PET-MAD-S 1.6, 2 runs (99 atoms): 6,619 to 6,917 s each on 4 vCPUs (AMD EPYC)."]}